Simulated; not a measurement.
{"formula": "NaLiCO3", "space_group": "P1", "property": "Bader charges", "method": {"name": "r²SCAN, with Bader's analysis of the density", "program": "our DFT code", "known_error": "In our tests on over 100 crystals, our DFT code's and VASP's mean charges of an element differed by 0.01 e in the median, and by about 0.3 e at most, in perchlorates, where our DFT code's match a calculation with all the electrons."}, "notes": ["A Bader charge is not an oxidation state: in a salt it's usually smaller, and in an alloy it also counts how the atoms share the space.", "Our own script averages the atoms' charges, and gives any maximum of the density on a bond between two like atoms of a non-metal or metalloid to those atoms.", "The remaining notes are on the crystal's structure and ground state.", "The gap in r²SCAN is typically 20 to 30% too narrow, by our tests."], "structure": {"cell": {"a": 3.28, "b": 14.233, "c": 14.248, "alpha": 60.1, "beta": 87.51, "gamma": 87.7}, "sites": [["Na", "1a", 0, 0, 0], ["Na", "1a", -0.0028, 0.0246, 0.6874], ["Na", "1a", 0.0163, 0.7044, 0.3612], ["Na", "1a", 0.0515, 0.6381, 0.0662], ["Na", "1a", 0.072, 0.6745, 0.6754], ["Na", "1a", 0.0747, 0.3142, 0.7146], ["Na", "1a", 0.1143, 0.3248, 0.3518], ["Na", "1a", 0.9572, 0.9942, 0.3861], ["Na", "1a", 0.9935, 0.3556, 0.0355], ["Li", "1a", 0.473, 0.1959, 0.2411], ["Li", "1a", 0.4904, 0.9235, 0.2281], ["Li", "1a", 0.5091, 0.2238, 0.9325], ["Li", "1a", 0.5074, 0.8663, 0.9154], ["Li", "1a", 0.5328, 0.8796, 0.6308], ["Li", "1a", 0.5483, 0.549, 0.584], ["Li", "1a", 0.548, 0.5714, 0.9091], ["Li", "1a", 0.5634, 0.553, 0.2842], ["Li", "1a", 0.6031, 0.268, 0.555], ["C", "1a", 0.0331, 0.7655, 0.8228], ["C", "1a", 0.068, 0.4608, 0.4772], ["C", "1a", 0.5176, 0.7951, 0.4723], ["C", "1a", 0.5227, 0.7809, 0.1427], ["C", "1a", 0.5287, 0.1102, 0.7995], ["C", "1a", 0.5251, 0.1155, 0.4754], ["C", "1a", 0.5451, 0.4476, 0.8085], ["C", "1a", 0.5481, 0.4386, 0.1551], ["C", "1a", 0.9897, 0.1171, 0.1272], ["O", "1a", 0.0251, 0.7958, 0.8943], ["O", "1a", 0.0236, 0.8368, 0.7212], ["O", "1a", 0.0508, 0.6639, 0.8519], ["O", "1a", 0.0469, 0.5316, 0.3757], ["O", "1a", 0.0592, 0.4911, 0.5489], ["O", "1a", 0.0979, 0.3589, 0.5078], ["O", "1a", 0.4277, 0.1097, 0.392], ["O", "1a", 0.4383, 0.3474, 0.1663], ["O", "1a", 0.4728, 0.8807, 0.3792], ["O", "1a", 0.4683, 0.0174, 0.8081], ["O", "1a", 0.4773, 0.7007, 0.4833], ["O", "1a", 0.4912, 0.1218, 0.8832], ["O", "1a", 0.5123, 0.44, 0.9024], ["O", "1a", 0.5107, 0.8671, 0.0491], ["O", "1a", 0.528, 0.6869, 0.1503], ["O", "1a", 0.5291, 0.7887, 0.2289], ["O", "1a", 0.5236, 0.03, 0.5692], ["O", "1a", 0.5425, 0.3616, 0.8002], ["O", "1a", 0.58, 0.5413, 0.7227], ["O", "1a", 0.5887, 0.5213, 0.0599], ["O", "1a", 0.6042, 0.8043, 0.5547], ["O", "1a", 0.616, 0.4464, 0.2392], ["O", "1a", 0.6278, 0.1916, 0.7066], ["O", "1a", 0.6234, 0.2067, 0.465], ["O", "1a", 0.9899, 0.1479, 0.1985], ["O", "1a", 0.9859, 0.0153, 0.1578], ["O", "1a", 0.9933, 0.189, 0.0257]], "relaxed_in": "r²SCAN", "starting_structure": "a measured one from the Crystallography Open Database"}, "values": {"mean_charges_e": {"Na": 0.89, "Li": 0.9, "C": 2.36, "O": -1.38}, "mean_basin_volumes_Å3": {"Na": 8.4, "Li": 3.1, "C": 3.1, "O": 16.5}}, "ground_state": {"method": "r²SCAN", "program": "our DFT code", "energy_above_hull_meV_per_atom": 0, "magnetic_order": "none"}, "run_times": {"this_property": ["Our DFT code, r²SCAN single point with Bader charges (54 atoms, 84 k-points): 54 s on 16 vCPUs (AMD EPYC)."]}}